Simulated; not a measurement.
{"formula": "BaLa2Zn3", "space_group": "P4/mmm", "property": "plasma frequency and Fermi velocity", "method": {"name": "r²SCAN", "program": "The DFT code and BoltzTraP2 26.3.1", "known_error": "In our tests on 28 metals, its plasma frequencies missed the measured ones by 13% in the median and were mostly too high, most of all in the magnets Fe and FeSn, at 1.7 and 2.6 times the measured."}, "notes": ["BoltzTraP2 interpolated the bands from 126 irreducible k-points. The sums over the Fermi surface are at 300 K, without spin–orbit coupling. The plasma frequency is Drude's, unscreened. All electrons are taken to have one mean free path λ, which isn't calculated. Correlations that make electrons heavier are left out."], "structure": {"cell": {"a": 3.847, "c": 11.596}, "sites": [["Ba", "1a", 0, 0, 0], ["La", "2g", 0, 0, 0.3439], ["Zn", "1d", 0.5, 0.5, 0.5], ["Zn", "2h", 0.5, 0.5, 0.1962]], "relaxed_in": "r²SCAN", "starting_structure": "a calculated one from the Alexandria database"}, "values": {"plasma_frequency_eV": 3.6, "rms_fermi_velocity_1e5_m_per_s": 4.64, "resistivity_times_mean_free_path_1e-16_ohm_m2": 19.5, "lowest_plasma_frequency_eV": 3.33, "highest_plasma_frequency_eV": 3.72, "resistivity_times_mean_free_path_along_best_axis_1e-16_ohm_m2": 17.4, "resistivity_times_mean_free_path_along_worst_axis_1e-16_ohm_m2": 25.7}, "ground_state": {"method": "r²SCAN", "program": "dft", "energy_above_hull_meV_per_atom": 39, "magnetic_order": "none"}, "notes_on_the_results": {"notes": ["The plasma frequency is 3.72 eV in the ab plane and 3.33 along c, with a root mean square of 3.60. On their own k-mesh, these sums have 0.66 states per eV and atom at the Fermi level.", "The resistivity times λ is 17.4 × 10⁻¹⁶ Ω m² in the ab plane and 25.7 along c, with a harmonic mean of 19.5."]}, "run_times": {"this_property": ["r²SCAN single point with band energies, 2 runs (6 atoms, 256 k-points): 12 s (bands at 56 k-points) and 14 s (bands at 126 k-points) on 4 vCPUs (AMD EPYC).", "r²SCAN single point with band energies (6 atoms, 256 k-points, bands at 320 k-points): 9 s on 16 vCPUs (AMD EPYC).", "BoltzTraP2, band interpolation and Boltzmann transport, 2 runs (6 atoms, 6 bands): 5 s (56 irreducible k-points) and 5 s (126 irreducible k-points) on 4 vCPUs (AMD EPYC).", "Together these used 4.8 vCPU-minutes."]}}